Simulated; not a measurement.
{"formula": "Ru2HfSi", "space_group": "Fm-3m", "property": "refractive index and optical absorption", "method": {"name": "r²SCAN by independent particles, moved to HSE06's gap, without excitons, local fields, phonons or spin–orbit coupling", "program": "dft"}, "notes": ["The onsets share the error of HSE06's gap. In our tests on 13 compounds of Ru, Rh or Os without moments, to which it gave under 2.3 eV, HSE06's gap was always wider than the measured one, by 0.35 eV on average.", "The remaining notes are on the crystal's structure and ground state.", "In an intermetallic compound, boride, carbide or silicide of a transition metal, the gap in r²SCAN can be too wide as well as too narrow."], "caution": "Some of these results are doubtful; see the notes after them.", "structure": {"cell": {"a": 6.146}, "sites": [["Ru", "8c", 0.25, 0.25, 0.25], ["Hf", "4a", 0, 0, 0], ["Si", "4b", 0.5, 0.5, 0.5]], "relaxed_in": "r²SCAN", "starting_structure": "a calculated one from the Open Quantum Materials Database"}, "values": {"refractive_index_at_long_wavelengths": 4.7, "electronic_permittivity": 22.1, "refractive_index_at_589_nm": 5.41, "abbe_number": null, "onset_of_direct_absorption_at_1_per_μm_eV": 0.91, "onset_above_band_gap_eV": 0.07, "onset_of_direct_absorption_at_10_per_μm_eV": 1.71, "direct_absorption_at_589_nm_per_μm": 36, "efficiency_of_an_ideal_solar_cell_0.5_μm_thick_by_direct_absorption_percent": 26.5}, "ground_state": {"method": "r²SCAN", "program": "dft", "energy_above_hull_meV_per_atom": 0, "magnetic_order": "none"}, "notes_on_the_results": {"notes": ["The shift to HSE06's gap, of 0.48 eV, is probably set by d or f levels. It would then be false for the other transitions, and this spectrum far from the real one.", "Every transition is moved up by 0.48 eV, which makes the least direct gap 0.91 eV, as in HSE06. The band gap in HSE06 is 0.84 eV, and without phonons nothing is absorbed between the two.", "The transition across r²SCAN's least direct gap, at Γ, is allowed: its Kane energy 2|p|²/m is 3.93 eV, as a mean over polarisations. Several states lie at each end, and the Kane energy is summed over those at one end.", "Up to 8 eV, the mean ε₂, smoothed, has peaks of 24 at 3.0 eV, 30 at 4.3 eV and 24 at 5.8 eV.", "Light of 589 nm lies above the direct gap, so the index there is the real part of a complex one, which we haven't tested and which can change fast with the wavelength. The index doesn't rise from 656 nm to 486, where it is 5.62 and 5.03, so it has no Abbe number.", "Sunlight (AM1.5G) offers 52.5 mA/cm² above the band gap of 0.84 eV, of which a film 500 nm thick on a mirror, with no reflection at its front, absorbs 51.8 by direct transitions. With only the radiative loss of a perfect absorber with that gap, a film's efficiency would be 26.5%. That is as uncertain as the absorption near the edge.", "The shift exceeds the gap that it corrects, so the strength of the absorption near the edge is uncertain.", "Spin–orbit coupling, which is left out, narrows the least direct gap by 0.05 eV, and may move the onsets by as much."], "on_the_method": {"known_error": "In our test on pyrite, in which so large a shift was set by d levels, this method put the edge of absorption over 1 eV too high."}}, "run_times": {"this_property": ["HSE06 single point (4 atoms, 6×6×6 k-mesh): 7 s on 16 vCPUs (AMD EPYC).", "r²SCAN single point with independent-particle optics, 2 runs (4 atoms, 8×8×8 k-mesh): 6 s (1 k-point for the optics, 21 empty bands) and 26 s (29 empty bands) on 4 vCPUs (AMD EPYC).", "Together these used 4.0 vCPU-minutes."]}}